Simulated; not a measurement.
{"step": "Me-amd* + H2O* → HMe-amd* + OH*", "abbreviations": {"HMe-amd": "N,N'-dimethylacetamidine, C4H10N2", "Me-amd": "N,N'-dimethylacetamidinate, C4H9N2"}, "face": "Rh(111)", "about": "Part of a network of reactions for the thermal atomic layer deposition of Rh on itself. The slab was cut from the crystal at rev-vdW-DF2's lattice (a = 3.811 Å), and is 6.6 Å thick, with its lowest 50% of atoms held. In rev-vdW-DF2's tests of this slab with Cl, CO and an adatom, a finer k-mesh than the energies' moved an energy of adsorption by up to 0.01 eV (0.6%), a wider cell (where the site was the same) by 0.04 eV (2.1%), and more held layers by 0.06 eV (3.0%), where the percentages are of those energies' mean size. The clean slab has no moment in rev-vdW-DF2, but r²SCAN+rVV10 has a magnetic state that is 3 meV an atom lower, which isn't used.", "method": "Plane-wave PAW DFT in our DFT code. rev-vdW-DF2 made the structures and vibrations, from starts that learned potentials proposed, and r²SCAN+rVV10, optB88-vdW and RPBE are single points on those structures. optB88-vdW is close kin to rev-vdW-DF2, so their agreement shows little, and RPBE has no dispersion, so it binds large fragments too weakly. A star marks what is adsorbed. Each fragment is alone in its cell on a clean face, where a film that grows is crowded and rough. Energies are electronic, with no zero-point energy unless they say so. The slab is Rh64, with its lowest 32 atoms held, in a cell of 1.01 nm² by 25 Å, with a dipole correction. Its k-mesh is 2×2 shifted for structures and 3×3 shifted for energies, which are extrapolated from a Gaussian smearing of 0.2 eV. Each energy had a search for lower electronic states. rev-vdW-DF2's also tested for a magnet, and the other methods have spin only where it found one. Wavenumbers are with the slab held still, so by the reduced mass the stretch of a bond to one of its atoms is too low, by up to about half where that atom is much the lighter. Reactants and products are each at their lowest found, and apart, from runs that aren't among those timed here. Atoms count as bonded within 1.22 times the sum of their covalent radii plus 0.1 Å, and hollows of different stacking aren't told apart.", "search": "The learned potential PET-MAD began 18 scans and 40 guesses with the bonds half made, and refined the lowest, which it also tried at 24 other places. Another learned potential climbed from 32 copies of the lowest tops. DFT tried 3 of the lowest paths, and a lower one may exist. Moves between sites and conformers are taken to be faster than the step. One calculator jumped between all these structures, which is the likely cause of any warning on its trajectory's energy.", "known_errors": ["Against 15 barriers of small molecules on Ru, Rh, Ir and NiAl, derived from measurements (three are those of functionals that match molecular beams, one of them RPBE), the mean absolute error was 0.41 eV (46% of the mean size) in rev-vdW-DF2, 0.50 (55%) in r²SCAN+rVV10, 0.35 (39%) in optB88-vdW and 0.16 (18%) in RPBE. On average rev-vdW-DF2 put the 7 from the gas 0.56 eV (77%) too low, the 5 splittings on the surface 0.29 eV (31%) too low and the 3 recombinations 0.28 eV (22%) too high. In rev-vdW-DF2, 29 differences between them of over 0.2 eV (0.87 on average) were 58% off, and 86% had the right sign. So rev-vdW-DF2 missed our pass mark (0.2 eV and 25%, with differences under 50% off and 85% right in sign). RPBE met it. Trends between faces are barely tested. No measured case had a halogen, a precursor or a large ligand, or was on Mo or a silicide.", "A random 162 steps were searched again on PET-MAD alone, about three times as hard and from another seed. In rev-vdW-DF2 its top was over 0.1 eV lower (about 14% of a typical barrier) in 24, and that much higher in 11. Only 10 of the lower ones were converged saddles that lead to the products, and those were at most 0.5 eV lower.", "As a test of the program alone, VASP made r²SCAN+rVV10 single points on the same structures for 1099 steps of smaller fragments without spin. Its barriers differed from our DFT code's by a mean 0.004 eV (0.6% of their mean size), and by at most 0.03."], "outcome": "The top is a saddle that was converged on DFT's forces, with a negative curvature along its mode. DFT relaxations from its two sides gave the structures before and after it. Those could stop at 0.05 eV/Å, so either may be a shelf and no true minimum.", "top_above_the_reactants_eV": {"rev-vdW-DF2": 0.19, "r²SCAN+rVV10": 0.19, "optB88-vdW": 0.26, "RPBE": 0.7, "range": "0.51 eV, 152% of their mean size (0.07 eV without RPBE)"}, "reaction_energy_eV": {"rev-vdW-DF2": 0.01, "r²SCAN+rVV10": -0.1, "optB88-vdW": 0.08, "RPBE": 0.59, "range": "0.69 eV, 354% of their mean size (0.18 eV without RPBE)", "signs": "differ"}, "rates": {"about": "By transition-state theory, at kT/h over the highest in free energy of the top and the two sides, with no tunnelling, diffusion or count of equivalent paths. Where two fragments meet, a constant is per site, and is to be multiplied by both coverages. The adsorbate's atoms vibrate harmonically on a rigid slab, with imaginary modes and those under 50 cm⁻¹ raised to that, which understates the entropy of what is loosely bound.", "°C": [200, 300, 400], "forward": {"rev-vdW-DF2_zero_point_change_to_the_top_eV": -0.11, "rev-vdW-DF2_prefactor_over_the_top_at_300_°C_per_s": "8.5e+09", "log10_rate_constant_per_s": {"rev-vdW-DF2": [9.1, 9.1, 9.2], "r²SCAN+rVV10": [9.1, 9.2, 9.2], "optB88-vdW": [8.4, 8.6, 8.7], "RPBE": [3.7, 4.7, 5.5], "range": [5.4, 4.5, 3.7], "range_without_RPBE": [0.7, 0.6, 0.5]}}, "backward": {"rev-vdW-DF2_zero_point_change_to_the_top_eV": -0.13, "rev-vdW-DF2_prefactor_over_the_top_at_300_°C_per_s": "6.4e+12", "log10_rate_constant_per_s": {"rev-vdW-DF2": [12.2, 12.4, 12.5], "r²SCAN+rVV10": [11.1, 11.4, 11.6], "optB88-vdW": [12.3, 12.4, 12.5], "RPBE": [13.0, 13.0, 13.0], "range": [1.9, 1.6, 1.4], "range_without_RPBE": [1.2, 1.0, 0.9]}}}, "in_rev-vdW-DF2": {"apart": {"Me-amd*": "N to 1 Rh (×2)", "H2O*": "O to 1 Rh", "HMe-amd*": "N to 2 Rh; C to 1 Rh; N to 1 Rh", "OH*": "O to 3 Rh"}, "along_the_path": {"before": {"eV_against_the_top_on_the_structures_mesh": -0.04, "parting_O16–H17_Å": 1.03, "forming_N5–H17_Å": 1.67, "bonded": "N to 1 Rh; C to 1 Rh; N to 2 Rh; O to 1 Rh"}, "top": {"eV_against_the_top_on_the_structures_mesh": 0.0, "parting_O16–H17_Å": 1.2, "forming_N5–H17_Å": 1.34, "bonded": "N to 1 Rh; C to 1 Rh; N to 2 Rh; O to 1 Rh"}, "after": {"eV_against_the_top_on_the_structures_mesh": -0.18, "parting_O16–H17_Å": 1.75, "forming_N5–H17_Å": 1.05, "bonded": "N to 1 Rh; C to 1 Rh; N to 2 Rh; O to 1 Rh"}}, "at_the_top": {"bonds_to_the_slab_Å": {"N5–Rh(s)": [2.15], "C6–Rh(s)": [2.1], "N11–Rh(s)": [2.03, 2.14], "O16–Rh(s)": [2.13]}, "own_bonds_Å": {"C1–N5": 1.47, "N5–C6": 1.45, "C6–C7": 1.52, "C6–N11": 1.46, "N11–C12": 1.47, "N5–H17": 1.34, "O16–H17": 1.2}, "bader_charge_e": -0.53, "bader_charges_e": {"C1": 0.31, "N5": -0.97, "C6": 0.53, "C7": 0.02, "N11": -0.9, "C12": 0.3, "O16": -1.07}, "work_function_eV": {"clean": 5.43, "with_it": 4.2}, "d_band_centre_of_the_bonded_atoms_when_clean_eV": -1.77, "largest_move_of_a_slab_atom_Å": 0.19, "wavenumbers_cm-1": "893i 105 115 130 144 170 204 225 255 264 279 314 327 335 353 371 498 503 526 577 641 748 765 861 990 1010 1036 1063 1069 1077 1117 1134 1176 1286 1339 1375 1385 1403 1409 1417 1421 1432 1440 1617 2880 2894 2898 2942 2967 2976 2994 3005 3032 3638", "structure_Å": "C1 0.00 0.00 2.98; H2 1.06 -0.07 2.68; H3 -0.06 0.36 4.02; H4 -0.43 -1.01 2.93; N5 -0.77 0.87 2.08; C6 -0.29 2.24 1.95; C7 0.67 2.73 3.02; H8 0.22 2.66 4.03; H9 1.61 2.16 3.02; H10 0.92 3.79 2.82; N11 -1.37 3.17 1.65; C12 -2.19 3.59 2.80; H13 -1.59 4.18 3.51; H14 -3.02 4.22 2.45; H15 -2.61 2.71 3.31; O16 -3.23 0.31 2.18; H17 -2.07 0.62 2.22; H18 -3.34 -0.57 2.59; Rh(s) -0.78 0.06 0.09; Rh(s) 0.60 2.33 0.05; Rh(s) -2.21 2.41 -0.03; Rh(s) -0.81 4.62 0.18; Rh(s) -3.52 0.04 0.09"}}, "run_times": ["a search for a fragment's poses with the learned potential PET-MAD (79 atoms): 257 s on 16 vCPUs (AMD EPYC).", "a search for a step's saddles with the learned potential PET-MAD (82 atoms): 1,331 s on 16 vCPUs (AMD EPYC).", "rev-vdW-DF2 search for a saddle and its ends in our DFT code, with the learned potential PET-MAD choosing the steps (82 atoms): 494 s on 16 vCPUs (AMD EPYC).", "rev-vdW-DF2 relaxation of a slab in our DFT code (64 atoms): 27 s on 16 vCPUs (AMD EPYC).", "rev-vdW-DF2 single point on a slab in our DFT code, with a search for lower electronic states, 3 runs (64 to 82 atoms): 18 to 282 s each on 16 vCPUs (AMD EPYC).", "r²SCAN+rVV10 single point on a slab in our DFT code, with a search for lower electronic states, 2 runs (64 to 82 atoms): 101 to 274 s each on 16 vCPUs (AMD EPYC, Intel Xeon).", "optB88-vdW single point on a slab in our DFT code, with a search for lower electronic states, 2 runs (64 to 82 atoms): 40 to 59 s each on 16 vCPUs (AMD EPYC).", "RPBE single point on a slab in our DFT code, with a search for lower electronic states, 2 runs (64 to 82 atoms): 29 to 55 s each on 16 vCPUs (AMD EPYC).", "searches for saddles and their ends with a learned potential, and not DFT (82 atoms): 12 s on one shared H100.", "rev-vdW-DF2 force constants of an adsorbate by finite differences in our DFT code, 3 runs (82 atoms): 514 to 1,609 s each on 16 vCPUs (AMD EPYC, Intel Xeon)."]}